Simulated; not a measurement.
{"formula": "TlPb3Br7", "space_group": "C2/m", "property": "refractive index and optical absorption", "method": {"name": "r²SCAN+rVV10 by independent particles, moved to HSE06's gap, without excitons, local fields, phonons or spin–orbit coupling", "program": "dft", "known_error": "In our tests on 54 crystals with direct gaps over 1.2 eV, it missed the refractive index measured below the gap by 3% on average, while Abbe numbers were about a quarter too high, and absorption near the edge was often only half the measured."}, "notes": ["If p, d or f levels of Tl and Pb form a band edge, spin–orbit coupling mixes them, which can shrink the spread between polarisations.", "The onsets share the error of HSE06's gap. In our tests on ten halides of Tl or Pb, HSE06 without spin–orbit coupling missed the measured gap by 0.3 eV on average, either way.", "In our tests on five halides of Tl or Pb, HSE06's gap with the coupling was 0.4 to 1.0 eV narrower than the measured one.", "Coordinates of k are in the reciprocal axes of the conventional cell.", "The remaining notes are on the crystal's structure and ground state.", "Without spin–orbit coupling, the gap in r²SCAN+rVV10 of a halide of Tl or Pb is typically about 10% too narrow.", "With spin–orbit coupling a gap in r²SCAN+rVV10 is usually too narrow, so it needn't be nearer the real one than the gap without."], "caution": "Some of these results are doubtful; see the notes after them.", "values": {"refractive_index_at_long_wavelengths": 2.29, "electronic_permittivity": 5.24, "refractive_index_at_589_nm": 2.42, "refractive_index_at_589_nm_by_polarisation": {"at 16° from c": 2.35, "at 33° from a": 2.41, "along b": 2.5}, "birefringence_at_long_wavelengths": 0.114, "birefringence_at_589_nm": 0.155, "abbe_number": 13, "onset_of_direct_absorption_at_1_per_μm_eV": 3.54, "onset_above_band_gap_eV": 0.19, "onset_of_direct_absorption_at_10_per_μm_eV": 3.85, "direct_absorption_at_589_nm_per_μm": 0, "efficiency_of_an_ideal_solar_cell_0.5_μm_thick_by_direct_absorption_percent": 1.0}, "structure": {"cell": {"a": 9.454, "b": 11.163, "c": 7.215, "beta": 107.24}, "sites": [["Tl", "2a", 0, 0, 0], ["Pb", "2b", 0, 0.5, 0], ["Pb", "4h", 0, 0.2701, 0.5], ["Br", "2c", 0, 0, 0.5], ["Br", "4i", 0.338, 0, 0.2976], ["Br", "8j", 0.1787, 0.2913, 0.2138]], "relaxed_in": "r²SCAN+rVV10", "starting_structure": "a calculated one from the Alexandria database"}, "ground_state": {"method": "r²SCAN+rVV10", "program": "dft", "energy_above_hull_meV_per_atom": 58, "magnetic_order": "none"}, "notes_on_the_results": {"notes": ["Every transition is moved up by 0.47 eV, which makes the least direct gap 3.53 eV, as in HSE06. The band gap in HSE06 is 3.35 eV, and without phonons nothing is absorbed between the two.", "The transition across r²SCAN+rVV10's least direct gap, at a point near k = (0, 0.44, 0.5), is allowed: its Kane energy 2|p|²/m is 1.31 eV, as a mean over polarisations.", "Some polarisation reaches 1 per μm at 3.53 eV, and at 3.79 eV all of them do, a spread of 0.26 eV. The first polarisation lies along b and the last at 36° from c, 90° apart.", "Up to 11 eV, the mean ε₂, smoothed by 0.1 eV, has a peak of 9.6 at 5.7 eV.", "Spin–orbit coupling, which is left out, narrows the least direct gap by 0.60 eV, and may move the onsets by as much. A solar cell's efficiency could be far from this one."]}, "run_times": {"this_property": ["HSE06 single point with band energies (11 atoms, 24 k-points, bands at 5 k-points): 10 s on 16 vCPUs (AMD EPYC).", "r²SCAN+rVV10 single point with independent-particle optics (11 atoms, 48 k-points, 24-point k-mesh for the optics, 115 bands, k·p interpolation between the k-points): 1.9 min on 4 vCPUs (Intel Xeon).", "r²SCAN+rVV10 single point with independent-particle optics (11 atoms, 48 k-points, 1 k-point for the optics, 26 empty bands): 41 s on 4 vCPUs (Intel Xeon).", "Together these used 13 vCPU-minutes."]}}